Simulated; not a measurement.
{"material": "amorphous SiO₂/largely crystalline HfO₂ with an oxide layer of 50% Li and 50% Sr", "family": "dipole layers between amorphous silica and largely crystalline hafnia", "design": {"dopant": "Sr", "codopant": "Li", "share": 50}, "added_cations_1e14_per_cm2": {"Li": 3.63, "Sr": 3.63}, "method": "Learned potentials made this structure. NEP89 quenched the two films, and PET-MAD relaxed them, and then, with every mass set to 25 u, melted the middle of the stack at 5000 K, held it at 3200 K for 4.5 ps, cooled it to 1400 K in 9 ps and then to 100 K, and relaxed it. r²SCAN at 500 eV (PAW, Γ point, dipole correction) then relaxed it for up to 12 steps, towards 0.12 eV/Å. Atoms tagged 0 stayed where the potentials put them, and those tagged 2 moved as one body. The undoped stacks' and crystalline oxides' values were calculated beforehand in the DFT code, with the same PAW files. A threshold shift is the vacuum step of a blank, which is the same stack with a layer of HfO₂, less this stack's.", "check_against_measurements": "This method missed its check: for six elements, differences between mean shifts were 0.32 V off, where 0.25 was allowed and predicting no change gives 0.44. That supports a large change's direction, and not its size. The other quantities are unchecked. No measured shift was compared for Li. Measured with Sr alone, in other stacks: the most negative of five caps of unknown dose (Kirsch et al., Applied Physics Letters, 2008), whose shifts were 0.25 to 0.6 V in size (Sivasubramani et al., VLSI Symposium 2007).", "limits": "There is no silicon channel, gate metal or fixed charge, and the layer was put at the interface by hand. The potentials have no explicit long-range electrostatics. PET-MAD's energies favour large dipoles more than r²SCAN's do, so it probably exaggerates differences between layers. The slab's free faces can set its gap. The melt's height is fixed by an assumed volume for each oxide, which the added thickness mostly repeats.", "note": "This is one small glass. Its step scatters from glass to glass by 0.6 to 1.2 V, depending on the layer, so only the mean of many is a prediction. A state's shares are as the DFT code divides it among the atoms, and another division would give other shares.", "zero_of_the_shifts": "The blank only adds HfO₂ to HfO₂, which should shift nothing, yet its vacuum step lies 0.26 ± 0.05 V from that of the stack with no layer, for an unknown cause. So the zero of these shifts is unsure by about that much, and those from the blank were mostly more negative than the measured ones.", "threshold_shift_of_all_cells_V": {"mean": -0.884, "standard_error": 0.082, "cells": 128, "mean_from_the_stack_with_no_layer": -0.619}, "r2SCAN": {"vacuum_step_hafnia_less_silica_eV": -1.848, "slab_gap_eV": 3.764, "highest_filled_state_shares": {"Si": 0.04, "O": 0.93, "Hf": 0.0, "Sr": 0.01, "Li": 0.02}, "lowest_empty_state_shares": {"Si": 0.0, "O": 0.38, "Hf": 0.61, "Sr": 0.0, "Li": 0.0}, "threshold_shift_V": -0.234, "largest_force_left_eV_per_angstrom": 0.064, "dopants": {"Li": {"effective_coordination_number": 3.34, "oxygen_bond_angstrom": 1.972, "share_of_its_oxygens_on_Si": 0.6, "share_of_its_oxygens_on_Hf": 0.53}, "Sr": {"effective_coordination_number": 4.87, "oxygen_bond_angstrom": 2.517, "share_of_its_oxygens_on_Si": 0.5, "share_of_its_oxygens_on_Hf": 0.5}}, "Si_O_Si_bridges": 42, "oxygens_on_one_Si": 12, "O_O_bonds": 0}, "structure_from_the_learned_potentials": {"cell_angstrom": [10.5, 10.5, 28.0], "elements": "Si Si Si O O Si O Si O O O O O Si O Si O Si O O O Si O O Si O O O O O Si Si Si O Si Si O Si O O O O Si O Si O O O O O Si Si O O O Si Si O O O Si O O Si O O O O O O O O Hf O O O Hf O O O O O O O O O O O Hf Hf O O O O Hf O Hf Hf Hf Hf Hf O O O O Hf O Hf O Hf Hf O O O O Hf O O Hf O Hf Hf Hf O O Hf Hf O Hf Hf O O O O Hf O O O O O O O O O Sr O Li Sr O Li Sr O Li O Li O Sr O", "tags": "10000010011110101010001000001111110011000001101000111111111011110110100012221221221222211111122111212121121212221121112221122111221221211122122111111111111111", "positions_angstrom": [[5.45, 5.064, 12.54], [4.351, 6.326, 8.684], [2.448, 8.462, 7.836], [2.838, 4.144, 5.996], [7.627, 9.33, 5.138], [5.653, 1.527, 7.585], [5.019, 0.901, 8.924], [7.677, 0.293, 5.832], [6.146, 0.677, 6.266], [2.678, 8.363, 12.071], [6.746, 7.901, 11.616], [6.64, 5.248, 11.415], [0.99, 9.852, 14.191], [7.079, 5.138, 5.938], [7.294, 9.674, 9.771], [1.261, 4.443, 6.245], [3.878, 6.568, 10.236], [0.442, 7.311, 6.186], [0.542, 1.178, 12.075], [1.574, 8.473, 6.452], [0.241, 3.421, 5.444], [9.214, 2.897, 5.761], [8.745, 6.367, 12.439], [8.537, 1.519, 5.102], [8.112, 7.9, 5.768], [5.745, 7.101, 8.526], [7.882, 7.853, 7.389], [10.353, 6.924, 7.637], [0.128, 3.408, 10.375], [8.884, 10.116, 11.77], [0.124, 7.456, 9.157], [8.853, 9.977, 10.145], [7.632, 6.555, 11.342], [0.316, 6.027, 9.932], [7.291, 6.694, 8.378], [4.309, 4.074, 6.674], [4.79, 9.248, 10.38], [6.275, 9.299, 10.969], [3.362, 9.729, 8.184], [4.557, 2.524, 6.986], [8.149, 4.062, 5.376], [8.451, 0.153, 7.25], [8.473, 1.536, 8.118], [9.696, 8.648, 9.771], [3.939, 10.38, 9.55], [7.405, 5.312, 7.53], [1.514, 8.285, 9.142], [3.285, 7.091, 7.75], [7.002, 2.208, 8.188], [9.685, 7.836, 5.334], [1.767, 9.744, 15.612], [0.51, 2.766, 11.883], [8.082, 6.56, 9.763], [4.674, 6.529, 12.685], [7.932, 2.12, 12.545], [7.838, 0.558, 12.671], [2.834, 4.363, 11.485], [9.154, 0.945, 9.487], [2.322, 5.763, 12.164], [4.376, 4.826, 8.109], [3.404, 6.988, 11.756], [6.026, 4.567, 13.901], [4.392, 4.029, 11.787], [0.886, 4.548, 9.471], [0.984, 4.418, 7.865], [2.439, 4.381, 9.93], [2.12, 3.108, 12.172], [9.368, 2.627, 7.358], [7.929, 9.208, 17.569], [7.318, 6.586, 5.203], [1.026, 5.926, 5.608], [5.529, 4.662, 5.748], [9.487, 8.166, 16.998], [3.886, 6.397, 21.076], [6.373, 1.151, 22.835], [3.886, 9.897, 21.078], [3.829, 1.292, 17.47], [6.415, 6.398, 20.878], [1.168, 6.393, 20.899], [2.637, 0.542, 16.049], [6.372, 4.649, 22.833], [3.573, 1.144, 22.896], [5.004, 10.068, 17.188], [8.813, 8.145, 22.899], [1.127, 4.644, 22.855], [6.373, 8.154, 22.828], [9.142, 2.89, 21.084], [8.3, 6.642, 17.863], [6.496, 10.013, 18.609], [1.613, 6.522, 18.691], [5.55, 8.026, 18.966], [10.411, 4.775, 19.269], [5.216, 4.617, 19.276], [6.415, 9.904, 20.874], [2.424, 6.395, 22.479], [8.019, 0.118, 14.214], [6.538, 6.188, 18.706], [9.402, 4.758, 17.323], [10.26, 1.142, 21.379], [6.529, 2.738, 18.766], [7.666, 9.896, 22.463], [8.939, 4.725, 15.441], [1.169, 9.896, 20.898], [7.574, 1.2, 18.352], [2.66, 3.014, 17.229], [2.424, 2.893, 22.478], [5.465, 5.982, 17.092], [10.257, 4.642, 21.381], [10.453, 8.127, 19.208], [7.665, 6.395, 22.466], [2.424, 9.895, 22.479], [9.142, 9.893, 21.082], [0.257, 6.383, 17.183], [5.126, 1.162, 19.259], [6.417, 2.894, 20.876], [1.172, 2.864, 18.713], [2.45, 1.035, 18.851], [2.992, 6.254, 17.165], [7.665, 2.892, 22.465], [3.573, 8.145, 22.895], [5.004, 4.647, 21.36], [3.911, 4.545, 17.671], [4.27, 7.927, 16.933], [1.17, 2.889, 20.897], [3.888, 2.896, 21.08], [2.079, 10.318, 12.384], [1.199, 9.93, 18.841], [2.467, 4.672, 19.086], [5.003, 8.148, 21.357], [5.005, 1.147, 21.359], [0.577, 9.59, 16.834], [1.129, 8.146, 22.856], [8.811, 4.642, 22.897], [7.687, 4.325, 18.396], [10.258, 8.145, 21.381], [5.206, 2.852, 17.22], [9.261, 7.807, 15.138], [2.785, 8.509, 15.68], [1.129, 1.146, 22.856], [8.815, 1.141, 22.898], [0.029, 1.117, 19.291], [9.143, 6.394, 21.087], [3.572, 4.646, 22.894], [2.558, 8.374, 18.634], [0.045, 5.959, 13.872], [5.473, 8.038, 15.46], [8.287, 3.868, 12.182], [9.237, 2.34, 14.808], [3.545, 0.578, 13.268], [3.924, 1.982, 12.119], [7.097, 6.396, 14.955], [10.379, 3.03, 17.197], [9.499, 9.356, 14.062], [2.892, 0.508, 10.567], [9.443, 6.514, 19.305], [6.348, 10.438, 12.154], [5.383, 10.149, 14.544], [10.202, 3.633, 12.971]]}, "structure_after_r2SCAN": {"cell_angstrom": [10.5, 10.5, 28.0], "elements": "Si Si Si O O Si O Si O O O O O Si O Si O Si O O O Si O O Si O O O O O Si Si Si O Si Si O Si O O O O Si O Si O O O O O Si Si O O O Si Si O O O Si O O Si O O O O O O O O Hf O O O Hf O O O O O O O O O O O Hf Hf O O O O Hf O Hf Hf Hf Hf Hf O O O O Hf O Hf O Hf Hf O O O O Hf O O Hf O Hf Hf Hf O O Hf Hf O Hf Hf O O O O Hf O O O O O O O O O Sr O Li Sr O Li Sr O Li O Li O Sr O", "tags": "10000010011110101010001000001111110011000001101000111111111011110110100012221221221222211111122111212121121212221121112221122111221221211122122111111111111111", "positions_angstrom": [[5.446, 4.966, 12.366], [4.351, 6.326, 8.684], [2.448, 8.462, 7.836], [2.838, 4.144, 5.996], [7.627, 9.33, 5.138], [5.653, 1.527, 7.585], [5.039, 0.89, 8.927], [7.677, 0.293, 5.832], [6.146, 0.677, 6.266], [2.686, 8.286, 12.069], [6.735, 7.849, 11.603], [6.453, 5.264, 11.112], [0.987, 9.753, 14.13], [7.079, 5.138, 5.938], [7.3, 9.616, 9.739], [1.261, 4.443, 6.245], [3.858, 6.53, 10.232], [0.442, 7.311, 6.186], [0.504, 1.089, 12.001], [1.574, 8.473, 6.452], [0.241, 3.421, 5.444], [9.214, 2.897, 5.761], [8.555, 6.122, 12.444], [8.537, 1.519, 5.102], [8.112, 7.9, 5.768], [5.745, 7.101, 8.526], [7.882, 7.853, 7.389], [10.353, 6.924, 7.637], [0.105, 3.366, 10.333], [8.868, 10.034, 11.756], [0.134, 7.436, 9.156], [8.85, 9.949, 10.127], [7.551, 6.464, 11.27], [0.326, 6.009, 9.938], [7.291, 6.694, 8.378], [4.309, 4.074, 6.674], [4.791, 9.21, 10.351], [6.279, 9.243, 10.932], [3.362, 9.729, 8.184], [4.557, 2.524, 6.986], [8.149, 4.062, 5.376], [8.451, 0.153, 7.25], [8.473, 1.536, 8.118], [9.724, 8.64, 9.768], [3.963, 10.364, 9.538], [7.405, 5.312, 7.53], [1.526, 8.264, 9.145], [3.285, 7.091, 7.75], [7.002, 2.208, 8.188], [9.685, 7.836, 5.334], [1.805, 9.586, 15.521], [0.454, 2.684, 11.823], [8.122, 6.58, 9.742], [4.645, 6.388, 12.684], [7.959, 2.014, 12.611], [7.829, 0.457, 12.675], [2.792, 4.264, 11.468], [9.138, 0.928, 9.49], [2.298, 5.672, 12.155], [4.376, 4.826, 8.109], [3.385, 6.895, 11.757], [6.258, 4.424, 13.591], [4.344, 3.905, 11.754], [0.871, 4.52, 9.463], [0.984, 4.418, 7.865], [2.421, 4.328, 9.914], [2.064, 3.013, 12.131], [9.368, 2.627, 7.358], [8.003, 9.013, 17.5], [7.318, 6.586, 5.203], [1.026, 5.926, 5.608], [5.529, 4.662, 5.748], [9.554, 7.982, 16.895], [3.985, 6.21, 20.962], [6.472, 0.963, 22.721], [3.985, 9.709, 20.963], [3.908, 1.115, 17.377], [6.515, 6.21, 20.764], [1.268, 6.206, 20.785], [2.686, 0.366, 15.984], [6.472, 4.461, 22.718], [3.673, 0.956, 22.782], [5.059, 9.879, 17.089], [8.912, 7.957, 22.784], [1.227, 4.456, 22.741], [6.472, 7.966, 22.714], [9.242, 2.703, 20.969], [8.374, 6.46, 17.761], [6.561, 9.828, 18.499], [1.68, 6.336, 18.57], [5.623, 7.843, 18.868], [10.501, 4.583, 19.152], [5.298, 4.436, 19.16], [6.514, 9.717, 20.76], [2.524, 6.207, 22.364], [8.01, -0.056, 14.196], [6.608, 6.008, 18.584], [9.464, 4.577, 17.201], [10.36, 0.954, 21.264], [6.605, 2.558, 18.646], [7.765, 9.708, 22.349], [8.957, 4.523, 15.346], [1.269, 9.708, 20.783], [7.636, 1.018, 18.226], [2.732, 2.829, 17.142], [2.524, 2.705, 22.364], [5.531, 5.806, 16.978], [10.357, 4.454, 21.267], [10.538, 7.938, 19.096], [7.765, 6.207, 22.351], [2.524, 9.707, 22.365], [9.241, 9.705, 20.967], [0.321, 6.197, 17.066], [5.204, 0.99, 19.146], [6.517, 2.706, 20.761], [1.241, 2.68, 18.6], [2.539, 0.839, 18.759], [3.048, 6.07, 17.049], [7.765, 2.704, 22.35], [3.672, 7.957, 22.78], [5.103, 4.459, 21.245], [3.979, 4.369, 17.564], [4.32, 7.75, 16.816], [1.269, 2.701, 20.782], [3.988, 2.708, 20.965], [2.055, 10.245, 12.327], [1.287, 9.749, 18.731], [2.557, 4.499, 18.983], [5.102, 7.961, 21.243], [5.104, 0.959, 21.244], [0.63, 9.412, 16.742], [1.228, 7.958, 22.741], [8.911, 4.454, 22.782], [7.76, 4.142, 18.281], [10.358, 7.957, 21.266], [5.286, 2.676, 17.097], [9.306, 7.642, 15.04], [2.822, 8.347, 15.567], [1.228, 0.958, 22.741], [8.914, 0.953, 22.783], [0.111, 0.936, 19.172], [9.242, 6.206, 20.972], [3.671, 4.458, 22.779], [2.634, 8.194, 18.518], [0.033, 5.802, 13.73], [5.51, 7.88, 15.345], [8.045, 3.86, 12.636], [9.43, 2.084, 14.767], [3.498, 0.5, 13.226], [3.882, 1.829, 11.95], [7.14, 6.245, 14.834], [10.466, 2.858, 17.08], [9.471, 9.2, 13.969], [2.931, 0.511, 10.563], [9.52, 6.322, 19.197], [6.34, 10.386, 12.115], [5.354, 10.004, 14.443], [10.181, 3.518, 12.954]]}, "run_times": ["melt and quench of 2 cells with the learned potential PET-MAD, 64 runs (158 atoms): 2,682 to 5,552 s each on 4 vCPUs (AMD EPYC, Intel Xeon).", "r²SCAN relaxation, 128 runs (158 atoms): 75 to 1,528 s each on 16 vCPUs (AMD EPYC, Intel Xeon).", "HSE06 single point, 4 runs (158 atoms): 374 to 922 s each on 16 vCPUs (AMD EPYC, Intel Xeon)."]}